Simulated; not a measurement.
{"material": "amorphous SiO₂/largely crystalline HfO₂ with an oxide layer of 75% Sr and 25% Ti", "family": "dipole layers between amorphous silica and largely crystalline hafnia", "design": {"dopant": "Ti", "codopant": "Sr", "share": 75}, "added_cations_1e14_per_cm2": {"Sr": 5.44, "Ti": 1.81}, "method": "Learned potentials made this structure. NEP89 quenched the two films, and PET-MAD relaxed them, and then, with every mass set to 25 u, melted the middle of the stack at 5000 K, held it at 3200 K for 4.5 ps, cooled it to 1400 K in 9 ps and then to 100 K, and relaxed it. r²SCAN at 500 eV (PAW, Γ point, dipole correction) then relaxed it for up to 12 steps, towards 0.12 eV/Å. Atoms tagged 0 stayed where the potentials put them, and those tagged 2 moved as one body. The undoped stacks' and crystalline oxides' values were calculated beforehand in the DFT code, with the same PAW files. A threshold shift is the vacuum step of a blank, which is the same stack with a layer of HfO₂, less this stack's.", "check_against_measurements": "This method missed its check: for six elements, differences between mean shifts were 0.32 V off, where 0.25 was allowed and predicting no change gives 0.44. That supports a large change's direction, and not its size. The other quantities are unchecked. Measured with Sr alone, in other stacks: the most negative of five caps of unknown dose (Kirsch et al., Applied Physics Letters, 2008), whose shifts were 0.25 to 0.6 V in size (Sivasubramani et al., VLSI Symposium 2007). Measured with Ti alone, in other stacks: about +0.25 V for 1 nm of its oxide (Maeng et al., Applied Physics Letters 96, 082905, 2010).", "limits": "There is no silicon channel, gate metal or fixed charge, and the layer was put at the interface by hand. The potentials have no explicit long-range electrostatics. PET-MAD's energies favour large dipoles more than r²SCAN's do, so it probably exaggerates differences between layers. The slab's free faces can set its gap. The melt's height is fixed by an assumed volume for each oxide, which the added thickness mostly repeats.", "note": "This is one small glass. Its step scatters from glass to glass by 0.6 to 1.2 V, depending on the layer, so only the mean of many is a prediction. A state's shares are as the DFT code divides it among the atoms, and another division would give other shares.", "zero_of_the_shifts": "The blank only adds HfO₂ to HfO₂, which should shift nothing, yet its vacuum step lies 0.26 ± 0.05 V from that of the stack with no layer, for an unknown cause. So the zero of these shifts is unsure by about that much, and those from the blank were mostly more negative than the measured ones.", "threshold_shift_of_all_cells_V": {"mean": -0.927, "standard_error": 0.08, "cells": 128, "mean_from_the_stack_with_no_layer": -0.662}, "r2SCAN": {"vacuum_step_hafnia_less_silica_eV": -0.629, "slab_gap_eV": 3.124, "highest_filled_state_shares": {"Si": 0.0, "O": 0.95, "Hf": 0.04, "Ti": 0.0, "Sr": 0.0}, "lowest_empty_state_shares": {"Si": 0.01, "O": 0.21, "Hf": 0.02, "Ti": 0.75, "Sr": 0.0}, "threshold_shift_V": -1.675, "largest_force_left_eV_per_angstrom": 0.061, "dopants": {"Sr": {"effective_coordination_number": 5.77, "oxygen_bond_angstrom": 2.562, "share_of_its_oxygens_on_Si": 0.73, "share_of_its_oxygens_on_Hf": 0.36}, "Ti": {"effective_coordination_number": 4.44, "oxygen_bond_angstrom": 1.87, "share_of_its_oxygens_on_Si": 0.44, "share_of_its_oxygens_on_Hf": 0.56}}, "Si_O_Si_bridges": 38, "oxygens_on_one_Si": 20, "O_O_bonds": 0}, "structure_from_the_learned_potentials": {"cell_angstrom": [10.5, 10.5, 29.0], "elements": "Si O Si Si Si O O Si O O Si O O O O O Si O Si O O O O Si O Si Si O O O O Si O O O Si Si Si O O O Si Si Si Si O Si O O O O O O Si O O Si O O O O O O O O O Si O O Si O O Hf Hf O O O O Hf O Hf O O O O O O O Hf O O O O Hf Hf O O O Hf Hf O O Hf Hf O O O Hf O O O O O O O Hf Hf O Hf O O O O O O O O Hf O Hf O Hf Hf O O Hf O Hf O Hf O Hf Hf O Ti Sr O Sr O O O O O Sr O Sr Ti Sr Sr O O O", "tags": "000101000001100001110101011000110100001110110110101011000011010011101011212221211122111211212222122122212211221122212211112211121211211221221111111111111111111111", "positions_angstrom": [[4.517, 4.554, 6.221], [3.075, 4.313, 6.914], [4.161, 9.939, 6.238], [7.331, 9.827, 16.35], [8.043, 7.101, 6.304], [4.571, 0.539, 10.184], [4.951, 3.144, 5.564], [3.866, 0.668, 8.719], [1.1, 3.578, 8.581], [8.564, 9.489, 8.67], [5.426, 1.963, 6.581], [6.373, 10.18, 15.033], [1.023, 3.873, 12.289], [9.339, 2.092, 8.309], [1.422, 2.11, 6.474], [8.844, 5.83, 5.707], [1.598, 0.598, 7.054], [3.244, 9.043, 11.279], [5.565, 5.986, 14.122], [7.092, 9.818, 10.993], [9.036, 8.365, 6.366], [1.117, 7.546, 11.312], [6.899, 2.22, 7.147], [8.901, 3.239, 14.601], [2.257, 0.732, 8.533], [5.013, 5.662, 11.121], [8.518, 9.599, 10.286], [7.51, 6.721, 7.801], [4.508, 1.939, 7.935], [8.569, 0.456, 6.412], [2.855, 1.1, 11.944], [10.055, 7.291, 11.786], [5.689, 4.797, 7.328], [5.319, 6.646, 18.454], [2.621, 10.382, 6.019], [6.006, 6.187, 8.1], [9.541, 4.578, 6.423], [8.461, 1.982, 6.928], [3.502, 6.354, 11.169], [5.749, 6.134, 9.716], [9.346, 0.405, 10.758], [9.264, 9.726, 7.202], [2.679, 7.586, 11.818], [4.872, 0.199, 14.539], [1.624, 3.633, 7.028], [1.689, 2.893, 14.99], [0.815, 1.488, 15.017], [5.227, 0.574, 5.766], [5.665, 6.431, 12.516], [0.638, 4.596, 6.163], [7.364, 2.946, 15.131], [5.017, 7.252, 7.379], [9.713, 7.946, 13.193], [3.928, 0.004, 11.614], [9.304, 4.631, 8.056], [4.519, 5.859, 5.23], [5.155, 7.275, 5.753], [0.322, 10.137, 7.247], [9.153, 8.138, 10.726], [4.972, 10.333, 12.907], [6.736, 7.377, 5.369], [2.65, 7.692, 13.416], [4.384, 8.617, 5.332], [4.37, 9.854, 7.878], [8.896, 3.396, 12.938], [9.549, 3.469, 10.481], [10.039, 4.146, 11.942], [8.979, 3.137, 5.906], [6.43, 8.731, 17.21], [10.008, 3.449, 8.941], [5.772, 2.25, 17.389], [9.643, 5.723, 11.767], [3.715, 2.888, 22.25], [0.762, 4.837, 19.48], [8.959, 1.477, 21.765], [3.718, 1.516, 23.724], [1.968, 4.006, 21.948], [0.088, 10.353, 20.665], [0.217, 2.891, 22.245], [3.541, 3.999, 16.798], [4.437, 4.742, 18.428], [4.707, 10.365, 18.407], [5.464, 1.477, 21.764], [3.713, 6.776, 23.695], [1.524, 9.676, 18.56], [0.759, 4.08, 17.669], [10.013, 1.137, 18.516], [1.97, 9.263, 21.936], [2.969, 10.435, 17.327], [1.813, 5.965, 15.61], [7.216, 4.336, 23.768], [1.146, 0.771, 16.464], [3.712, 4.334, 23.77], [0.219, 8.146, 22.216], [5.464, 5.484, 23.334], [8.964, 4.003, 21.953], [8.027, 0.477, 17.212], [3.722, 9.572, 23.754], [8.969, 0.221, 23.342], [8.886, 7.043, 19.325], [5.464, 4.004, 21.958], [0.218, 4.336, 23.763], [7.219, 8.142, 22.22], [2.678, 7.783, 15.406], [0.215, 6.776, 23.688], [5.461, 6.731, 21.742], [4.493, 3.272, 19.75], [5.606, 8.677, 19.191], [5.473, 9.26, 21.939], [1.968, 6.736, 21.738], [3.788, 8.324, 20.11], [4.712, 1.785, 14.773], [7.213, 1.518, 23.725], [0.22, 9.574, 23.754], [0.218, 1.517, 23.715], [8.733, 0.335, 19.899], [3.72, 8.143, 22.218], [7.213, 6.776, 23.697], [6.459, 6.675, 16.731], [2.808, 1.484, 18.553], [7.047, 6.43, 14.72], [5.112, 4.457, 14.344], [8.96, 6.732, 21.739], [7.222, 9.573, 23.759], [7.22, 7.806, 20.108], [2.659, 5.693, 18.92], [0.894, 8.543, 16.154], [1.967, 5.484, 23.327], [9.331, 5.063, 19.321], [7.213, 2.89, 22.251], [0.448, 7.051, 19.627], [5.619, 1.568, 19.289], [8.966, 5.484, 23.329], [8.655, 9.07, 15.762], [6.051, 4.707, 16.998], [5.471, 0.222, 23.343], [1.972, 1.48, 21.763], [10.108, 9.913, 17.105], [8.968, 9.261, 21.937], [1.971, 0.222, 23.34], [6.757, 10.29, 19.808], [1.223, 1.107, 19.694], [2.276, 7.754, 19.028], [0.482, 2.969, 20.174], [1.834, 4.25, 16.223], [7.266, 8.554, 13.056], [1.065, 0.448, 13.898], [9.747, 6.81, 15.319], [9.712, 1.89, 15.073], [8.278, 6.636, 17.449], [9.263, 9.026, 18.706], [7.451, 2.249, 19.814], [3.284, 8.23, 17.364], [8.613, 3.192, 17.733], [9.53, 4.443, 15.411], [0.842, 10.301, 11.791], [5.662, 3.158, 15.784], [7.403, 1.875, 11.015], [3.231, 3.258, 12.859], [4.689, 6.927, 15.185], [5.038, 4.098, 11.321], [3.704, 9.9, 15.351]]}, "structure_after_r2SCAN": {"cell_angstrom": [10.5, 10.5, 29.0], "elements": "Si O Si Si Si O O Si O O Si O O O O O Si O Si O O O O Si O Si Si O O O O Si O O O Si Si Si O O O Si Si Si Si O Si O O O O O O Si O O Si O O O O O O O O O Si O O Si O O Hf Hf O O O O Hf O Hf O O O O O O O Hf O O O O Hf Hf O O O Hf Hf O O Hf Hf O O O Hf O O O O O O O Hf Hf O Hf O O O O O O O O Hf O Hf O Hf Hf O O Hf O Hf O Hf O Hf Hf O Ti Sr O Sr O O O O O Sr O Sr Ti Sr Sr O O O", "tags": "000101000001100001110101011000110100001110110110101011000011010011101011212221211122111211212222122122212211221122212211112211121211211221221111111111111111111111", "positions_angstrom": [[4.517, 4.554, 6.221], [3.075, 4.313, 6.914], [4.161, 9.939, 6.238], [7.353, 9.822, 16.252], [8.043, 7.101, 6.304], [4.6, 0.546, 10.159], [4.951, 3.144, 5.564], [3.866, 0.668, 8.719], [1.1, 3.578, 8.581], [8.564, 9.489, 8.67], [5.426, 1.963, 6.581], [6.39, 10.195, 14.945], [1.021, 3.987, 12.267], [9.339, 2.092, 8.309], [1.422, 2.11, 6.474], [8.844, 5.83, 5.707], [1.598, 0.598, 7.054], [3.265, 9.026, 11.168], [5.594, 5.984, 14.037], [7.093, 9.856, 11.003], [9.036, 8.365, 6.366], [1.138, 7.528, 11.215], [6.899, 2.22, 7.147], [8.881, 3.236, 14.531], [2.257, 0.732, 8.533], [5.031, 5.649, 11.08], [8.508, 9.665, 10.278], [7.51, 6.721, 7.801], [4.508, 1.939, 7.935], [8.569, 0.456, 6.412], [2.876, 1.071, 11.902], [10.087, 7.297, 11.732], [5.689, 4.797, 7.328], [5.339, 6.623, 18.334], [2.621, 10.382, 6.019], [6.006, 6.187, 8.1], [9.541, 4.578, 6.423], [8.461, 1.982, 6.928], [3.513, 6.323, 11.085], [5.78, 6.138, 9.701], [9.324, 0.483, 10.722], [9.264, 9.726, 7.202], [2.699, 7.571, 11.717], [4.889, 0.192, 14.441], [1.624, 3.633, 7.028], [1.704, 2.848, 14.853], [0.8, 1.462, 14.873], [5.227, 0.574, 5.766], [5.674, 6.439, 12.441], [0.638, 4.596, 6.163], [7.348, 2.91, 15.02], [5.017, 7.252, 7.379], [9.792, 7.888, 13.172], [3.946, -0.027, 11.563], [9.304, 4.631, 8.056], [4.519, 5.859, 5.23], [5.155, 7.275, 5.753], [0.322, 10.137, 7.247], [9.19, 8.234, 10.746], [4.99, 10.279, 12.832], [6.736, 7.377, 5.369], [2.695, 7.676, 13.309], [4.384, 8.617, 5.332], [4.37, 9.854, 7.878], [8.893, 3.435, 12.879], [9.558, 3.462, 10.471], [10.031, 4.196, 11.898], [8.979, 3.137, 5.906], [6.458, 8.716, 17.092], [10.008, 3.449, 8.941], [5.756, 2.229, 17.273], [9.602, 5.752, 11.642], [3.746, 2.897, 22.082], [0.8, 4.814, 19.311], [8.989, 1.486, 21.597], [3.748, 1.525, 23.557], [1.999, 4.015, 21.78], [0.122, 10.337, 20.527], [0.247, 2.9, 22.078], [3.618, 3.954, 16.642], [4.476, 4.716, 18.301], [4.727, 10.355, 18.297], [5.495, 1.486, 21.596], [3.744, 6.784, 23.528], [1.566, 9.668, 18.434], [0.81, 4.054, 17.504], [10.063, 1.115, 18.375], [2.001, 9.271, 21.768], [3.0, 10.425, 17.202], [1.859, 5.925, 15.483], [7.247, 4.345, 23.601], [1.178, 0.722, 16.29], [3.743, 4.342, 23.602], [0.25, 8.155, 22.048], [5.495, 5.493, 23.166], [8.995, 4.012, 21.786], [8.042, 0.464, 17.128], [3.752, 9.581, 23.586], [8.999, 0.23, 23.174], [8.923, 7.028, 19.202], [5.494, 4.013, 21.79], [0.249, 4.345, 23.595], [7.249, 8.151, 22.053], [2.707, 7.751, 15.3], [0.246, 6.785, 23.52], [5.492, 6.74, 21.574], [4.48, 3.253, 19.627], [5.629, 8.667, 19.062], [5.504, 9.269, 21.771], [1.999, 6.744, 21.57], [3.807, 8.321, 19.959], [4.724, 1.782, 14.628], [7.244, 1.527, 23.558], [0.251, 9.582, 23.586], [0.248, 1.526, 23.548], [8.768, 0.314, 19.753], [3.751, 8.152, 22.05], [7.244, 6.785, 23.529], [6.491, 6.655, 16.632], [2.821, 1.495, 18.381], [7.079, 6.42, 14.62], [5.13, 4.46, 14.238], [8.991, 6.741, 21.571], [7.253, 9.582, 23.592], [7.251, 7.797, 19.951], [2.698, 5.668, 18.748], [0.93, 8.497, 16.061], [1.998, 5.493, 23.159], [9.372, 5.041, 19.167], [7.244, 2.898, 22.083], [0.483, 7.022, 19.444], [5.64, 1.544, 19.19], [8.996, 5.492, 23.161], [8.668, 9.075, 15.63], [6.098, 4.682, 16.893], [5.502, 0.23, 23.175], [2.002, 1.488, 21.595], [10.142, 9.894, 16.981], [8.999, 9.27, 21.769], [2.002, 0.231, 23.172], [6.788, 10.279, 19.679], [1.269, 1.082, 19.561], [2.31, 7.728, 18.881], [0.516, 2.958, 20.005], [1.907, 4.206, 16.086], [7.373, 8.56, 13.05], [0.936, 0.44, 13.716], [9.8, 6.765, 15.274], [9.706, 1.896, 14.995], [8.307, 6.626, 17.33], [9.307, 9.003, 18.576], [7.463, 2.25, 19.67], [3.328, 8.21, 17.23], [8.647, 3.169, 17.617], [9.488, 4.434, 15.354], [0.868, 10.292, 11.602], [5.645, 3.148, 15.692], [7.384, 1.932, 11.12], [3.225, 3.271, 12.763], [4.721, 6.921, 15.095], [5.076, 4.082, 11.265], [3.713, 9.896, 15.231]]}, "run_times": ["melt and quench of 2 cells with the learned potential PET-MAD, 64 runs (162 atoms): 2,042 to 5,028 s each on 4 vCPUs (AMD EPYC, Intel Xeon).", "r²SCAN relaxation, 128 runs (162 atoms): 118 to 1,230 s each on 16 vCPUs (AMD EPYC, Intel Xeon).", "HSE06 single point, 4 runs (162 atoms): 370 to 527 s each on 16 vCPUs (AMD EPYC)."]}